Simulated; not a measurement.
{"formula": "V4MnFe3", "space_group": "P4/mmm", "property": "electric field gradients and quadrupole couplings", "method": {"name": "r²SCAN", "program": "dft", "known_error": "In our tests on 74 crystals, none a known magnet or with a U, 83 quadrupole couplings lay typically 10% from the measured ones, but small ones can be far off, and in four salts with nearly degenerate d orbitals Fe's Mössbauer splittings were mostly 1.6 to 3 times too large."}, "notes": ["The gradients are for atoms at rest. Vzz is the tensor's principal value of largest size. A coupling is the size of eQVzz/h, for the isotope's tabulated quadrupole moment Q (Stone, IAEA, INDC(NDS)-0833, 2021). A site's number counts its element's sites in the structure's order.", "The gradients are those of the magnetic state, whose order, uneven filling of the orbitals or slight distortion can give a site a gradient or an asymmetry that the structure's symmetry forbids. Where it makes a site's atoms differ, the largest is given. An NQR line leaves out the hyperfine field of that order, which would split it.", "The remaining notes are on the crystal's structure and ground state.", "r²SCAN puts the magnetic metals Cr, Fe and Co too low in energy beside many of their compounds, so one that has been made can seem unstable, most of all where that element is among its competing phases.", "r²SCAN can give a metal moments that are too large, or that the real one lacks, and can choose the wrong order.", "r²SCAN's large moments on V made several metals' volumes over 5% too large in our tests."], "caution": "Some of these results are doubtful; see the notes after them.", "values": {"sites": {"V1": {"Vzz_1e21_V_per_m2": 0.25, "asymmetry": 0.0, "Vzz_axis": "along c", "isotope": "51V", "quadrupole_coupling_size_MHz": 0.32, "highest_NQR_line_MHz": 0.069}, "V2": {"Vzz_1e21_V_per_m2": -0.23, "asymmetry": 0.0, "Vzz_axis": "along c", "isotope": "51V", "quadrupole_coupling_size_MHz": 0.295, "highest_NQR_line_MHz": 0.063}, "Mn": {"Vzz_1e21_V_per_m2": null}, "Fe1": {"Vzz_1e21_V_per_m2": 0.05, "asymmetry": 0.0}, "Fe2": {"Vzz_1e21_V_per_m2": null}}}, "structure": {"cell": {"a": 2.963, "c": 11.866}, "sites": [["V", "2g", 0, 0, 0.1282], ["V", "2g", 0, 0, 0.3761], ["Mn", "1c", 0.5, 0.5, 0], ["Fe", "1d", 0.5, 0.5, 0.5], ["Fe", "2h", 0.5, 0.5, 0.2502]], "relaxed_in": "r²SCAN", "starting_structure": "a calculated one from the Alexandria database"}, "ground_state": {"method": "r²SCAN", "program": "dft", "energy_above_hull_meV_per_atom": 36, "magnetic_order": "ferrimagnetic"}, "notes_on_the_results": {"notes": ["In 10²¹ V/m², Vzz comes out as −0.13 (asymmetry 0.00) at Mn and −0.12 (asymmetry 0.00) at Fe2. That isn't given as a value, since it changes much with the k-points.", "At V1, a coarser mesh of k-points changes the gradient by 5%.", "At V2, a coarser mesh of k-points changes the gradient by 7%.", "By Löwdin's projections, V1's d orbitals hold 3.95 electrons, and dxy + dx²−y² − (dxz + dyz)/2 − dz² is 0.00, with z along the axis of Vzz; V2's d orbitals hold 3.95 electrons, and dxy + dx²−y² − (dxz + dyz)/2 − dz² is −0.01, with z along the axis of Vzz. These counts move charge from anions to cations, so they compare only between sites with like neighbours, and to about 0.03 electron. A positive imbalance makes Vzz more positive, but uneven p orbitals, which aren't counted, often outweigh it.", "At Fe1, a coarser mesh of k-points may change the gradient by up to a quarter, or by 0.04 × 10²¹ V/m² where it is small."]}, "run_times": {"this_property": ["r²SCAN single point with electric field gradients, 2 runs (8 atoms, spin-polarised): 30 s (1,800 k-points) and 54 s (3,920 k-points) on 16 vCPUs (AMD EPYC).", "r²SCAN single point (8 atoms, 864 k-points, spin-polarised): 66 s on 4 vCPUs (AMD EPYC).", "Together these used 27 vCPU-minutes."]}}